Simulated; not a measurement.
{"formula": "NpO2", "space_group": "Fm-3m", "property": "electronic permittivity and Born charges", "method": {"name": "HSE06 perturbation theory, with the ions held, on the structure from r²SCAN, in its magnetic order", "program": "dft", "known_error": "In our tests of HSE06 on 15 magnetic insulators, beside four in which it gave no value or didn't finish, the electronic permittivity was typically 6% from the measured one, and no crystal's mean error was much over 10%, except in two compounds of Eu, whose values were 20 and 51% too high."}, "notes": ["The indices and the reflectance, at normal incidence, hold well below the gap and above the vibrations, and the polarisability is by Clausius and Mossotti's relation.", "The structure's stability wasn't tested in HSE06.", "The values leave out spin–orbit coupling.", "The remaining notes are on the crystal's structure and ground state.", "A partly filled 5f shell has several states in r²SCAN, and a calculation can end in one that is up to 0.1 eV per atom above the lowest, with another gap and another ranking of the magnetic orders.", "The ground state's moments on neptunium are the spins alone, without the orbital moments that spin–orbit coupling brings. The real moments on neptunium, and their order, may be quite different, or they may vanish.", "r²SCAN puts the filled 5f levels of neptunium too high and the empty ones too low, so the real gap may be much wider than r²SCAN's, as it was by 1.5 to 2 eV in our tests of three dioxides.", "With spin–orbit coupling a gap in r²SCAN is usually too narrow, so it needn't be nearer the real one than the gap without.", "r²SCAN can choose the wrong magnetic order, or give one to a crystal that really has none."], "caution": "Some of these results are doubtful; see the notes after them.", "structure": {"cell": {"a": 5.429}, "sites": [["Np", "4a", 0, 0, 0], ["O", "8c", 0.25, 0.25, 0.25]], "relaxed_in": "r²SCAN", "starting_structure": "a measured one from the Crystallography Open Database"}, "values": {"electronic_permittivity": 5.1, "refractive_index": 2.26, "principal_refractive_indices": [2.258, 2.258, 2.258], "birefringence": 0.0, "reflectance_below_the_gap": 0.149, "electronic_polarisability_Å3_per_formula_unit": 5.52, "electronic_permittivity_tensor": [[5.1, 0, 0], [0, 5.1, 0], [0, 0, 5.1]], "born_charges_e": [{"site": "Np", "mean": 5.34}, {"site": "O", "mean": -2.67}]}, "ground_state": {"method": "r²SCAN", "program": "dft", "energy_above_hull_meV_per_atom": 0, "magnetic_order": "ferromagnetic"}, "notes_on_the_results": {"notes": ["Where the gap without exact exchange is narrow or closed, as it is here, HSE06's electronic permittivity can be far off."]}, "run_times": {"this_property": ["HSE06 single point (3 atoms, 6×6×6 k-mesh, spin-polarised): 16 s on 16 vCPUs (AMD EPYC).", "HSE06 DFPT permittivity and Born charges with their ground state (3 atoms, 6×6×6 k-mesh, spin-polarised): 44 s on 16 vCPUs (AMD EPYC).", "Together these used 16 vCPU-minutes."]}}